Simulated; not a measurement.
{"formula": "Ba2SmNbO6", "space_group": "Fm-3m", "property": "elastic stiffness", "method": {"name": "r²SCAN, from the stresses under strains of about 1% with the atoms relaxed, at 0 K", "program": "our DFT code", "known_error": "In our tests of r²SCAN on semiconductors and insulators without moments, the bulk modulus was typically 6% from the measured one (167 crystals), and the shear modulus 4%, mostly too high (57)."}, "notes": ["The constants are the independent ones, in Voigt's notation.", "The first three moduli are a polycrystal's, as Hill's means of Reuss's and Voigt's bounds, and they give the sound speeds and the Debye temperature. The hydrostatic bulk modulus is a single crystal's, in the limit of zero pressure. The minimum conductivity is Cahill's estimate of what vibrations alone would carry in the same solid fully disordered, at high temperature, and isn't the crystal's.", "An elastically stable crystal can still have unstable vibrations.", "With 4f held in the core, any softening from those electrons' order or their response to a strain is left out. In our tests on 19 such crystals of trivalent lanthanides, eight of them elements, the bulk modulus was typically 4% from the measured one.", "The remaining notes are on the crystal's structure and ground state.", "A real form can lie above another if it is made at high pressure or temperature. DFT can also misrank two forms, as r²SCAN puts rutile above anatase, and hcp Co above bcc.", "Sm is calculated as trivalent, with its 4f electrons held in the core, so their moment and levels are left out. Its PAW file is pslibrary's, regenerated with an added f projector that was set by agreement with VASP.", "Sm's empty 4f level may really lie below the conduction band, and narrow the gap.", "The gap in r²SCAN is usually too narrow, unless a real 4f level lies inside it."], "structure": {"cell": {"a": 8.566}, "sites": [["Ba", "8c", 0.25, 0.25, 0.25], ["Sm", "4a", 0, 0, 0], ["Nb", "4b", 0.5, 0.5, 0.5], ["O", "24e", 0.2673, 0, 0]], "relaxed_in": "r²SCAN", "starting_structure": "a calculated one from the Materials Project"}, "values": {"bulk_modulus_GPa": 145, "shear_modulus_GPa": 74.1, "young_modulus_GPa": 190, "poisson_ratio": 0.28, "elastically_stable": true, "elastic_constants_GPa": {"C11": 295, "C12": 70.0, "C44": 55.7}, "density_g_per_cm3": 6.49, "hydrostatic_bulk_modulus_GPa": 145, "bulk_modulus_bounds_GPa": [145, 145], "shear_modulus_bounds_GPa": [69.7, 78.4], "universal_anisotropy_index": 0.62, "bulk_over_shear_modulus": 1.96, "young_moduli_along_x_y_z_GPa": [268, 268, 268], "linear_compressibilities_along_x_y_z_per_TPa": [2.3, 2.3, 2.3], "longitudinal_sound_speed_km_per_s": 6.13, "transverse_sound_speed_km_per_s": 3.38, "mean_sound_speed_km_per_s": 3.77, "debye_temperature_K": 448, "minimum_lattice_thermal_conductivity_W_per_m_K": 1.1}, "measured": ["Measured: density 6.666 g/cm³."], "ground_state": {"method": "r²SCAN", "program": "our DFT code", "energy_above_hull_meV_per_atom": 9, "magnetic_order_without_4f_moments": "none"}, "notes_on_the_results": {"notes": ["The remaining notes are on the crystal's structure and ground state.", "The crystal lies 9 meV per atom above another structure of this formula, one built by analogy with a form of Ba₂NdNbO₆, in space group C2/m."]}, "run_times": {"this_property": ["Our DFT code, r²SCAN relaxation in a fixed cell for the elastic constants, 3 runs (10 atoms, 5×5×5 k-mesh): from 8 s (1 step) to 28 s (4 steps) on 4 vCPUs (AMD EPYC), summing to 57 s."]}}